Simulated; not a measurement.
{"formula": "SrTa2O6", "space_group": "P-31m", "property": "phonon spectrum", "method": {"name": "harmonic phonons by finite displacements in r²SCAN", "program": "Our DFT code for the forces and phonopy 4.13 for the dynamical matrices, with our own scripts for the force constants, their interpolation and the sums", "known_error": "In our tests of r²SCAN, 11 of 136 crystals with a measured structure had an imaginary mode, and in 7 crystals whose lowest mode was at 20i to 73i cm⁻¹, VASP's lay within 9 cm⁻¹ of it. Those tests had phonopy's usual interpolation, and not this one, which hasn't been tested against measurement. It's least sure for the softest sound waves, which it can make too stiff or too soft, above all in layers, chains or molecules."}, "notes": ["The force constants are from frozen waves at 8 distinct wavevectors, on a superlattice that is at least 15 Å across.", "The LO–TO splitting is from Born charges and ε∞ found by perturbation theory in our DFT code with r²SCAN.", "The zone's boundary is listed only where a wave doubles the cell.", "A negative frequency is an imaginary one.", "The values leave out spin–orbit coupling.", "The remaining notes are on the crystal's structure and ground state.", "In a wide-gap oxide of Ti, V, Nb, Ta, Mo or W, the gap in r²SCAN is typically 0 to 15% below the measured edge of absorption, by our tests."], "caution": "Some of these results are doubtful; see the notes after them.", "structure": {"cell": {"a": 5.314, "c": 5.305}, "sites": [["Sr", "1a", 0, 0, 0], ["Ta", "2d", "1/3", "2/3", 0.5], ["O", "6k", 0.3817, 0, 0.2934]], "relaxed_in": "r²SCAN", "starting_structure": "a calculated one from the Alexandria database"}, "values": {"has_imaginary_modes": true, "most_imaginary_frequency_cm-1": -17, "most_imaginary_at": "Γ", "highest_frequency_cm-1": 767, "optical_frequencies_at_gamma_cm-1": [-17, 120, 120, 131, 195, 195, 238, 252, 252, 275, 275, 275, 422, 422, 488, 517, 517, 537, 539, 539, 647, 647, 718, 767], "frequencies_at_zone_boundary_cm-1": {"A": [15, 54, 54, 78, 105, 105, 174, 174, 179, 248, 248, 252, 252, 281, 281, 436, 436, 494, 528, 528, 540, 540, 636, 636, 670, 718, 765], "L": [37, 48, 84, 109, 124, 125, 154, 166, 186, 214, 222, 227, 253, 297, 362, 422, 498, 502, 510, 519, 561, 579, 616, 630, 668, 738, 755], "M": [44, 65, 85, 92, 101, 137, 168, 177, 190, 192, 231, 242, 263, 288, 352, 420, 487, 488, 513, 534, 558, 558, 642, 645, 672, 745, 761]}, "dispersion_cm-1": {"(ζ, 0, 0)": {"ζ = 0": [-17, 0, 0, 0, 120, 126, 131, 195, 195, 238, 252, 252, 275, 275, 345, 422, 488, 517, 517, 537, 539, 539, 647, 647, 714, 718, 767], "ζ = 1/4*": [29, 44, 58, 103, 108, 111, 132, 183, 202, 234, 244, 257, 259, 275, 350, 423, 481, 520, 520, 529, 542, 547, 646, 646, 684, 738, 765], "ζ = 1/2": [44, 65, 85, 92, 101, 137, 168, 177, 190, 192, 231, 242, 263, 288, 352, 420, 487, 488, 513, 534, 558, 558, 642, 645, 672, 745, 761]}, "(ζ, ζ, 0)": {"ζ = 0": [-17, 0, 0, 0, 120, 126, 131, 195, 195, 238, 252, 252, 275, 275, 345, 422, 488, 517, 517, 537, 539, 539, 647, 647, 714, 718, 767], "ζ = 1/3*": [68, 74, 74, 93, 93, 135, 180, 181, 181, 224, 224, 267, 270, 270, 350, 384, 481, 481, 542, 542, 545, 561, 645, 645, 664, 753, 753], "ζ = 1/2": [44, 65, 85, 92, 101, 137, 168, 177, 190, 192, 231, 242, 263, 288, 352, 420, 487, 488, 513, 534, 558, 558, 642, 645, 672, 745, 761]}, "(0, 0, ζ)": {"ζ = 0": [-17, 0, 0, 0, 120, 120, 173, 195, 195, 239, 252, 252, 275, 275, 275, 422, 422, 488, 517, 517, 539, 539, 647, 647, 672, 718, 767], "ζ = 1/4*": [-7, 35, 35, 54, 115, 115, 176, 185, 185, 241, 247, 247, 269, 284, 284, 433, 433, 490, 522, 522, 536, 536, 641, 641, 674, 717, 766], "ζ = 1/2": [15, 54, 54, 78, 105, 105, 174, 174, 179, 248, 248, 252, 252, 281, 281, 436, 436, 494, 528, 528, 540, 540, 636, 636, 670, 718, 765]}}, "density_of_states": {"bin_width_cm-1": 40, "percent_of_modes": [1, 10, 8, 5, 9, 6, 10, 3, 3, 1, 3, 1, 8, 11, 2, 4, 6, 1, 5, 2], "percent_imaginary": "<0.1"}, "mean_frequency_cm-1": null, "zero_point_energy_meV_per_atom": null, "vibrational_entropy_J_per_K_mol_atoms": null, "isochoric_heat_capacity_J_per_K_mol_atoms": null}, "ground_state": {"method": "r²SCAN", "program": "our DFT code", "energy_above_hull_meV_per_atom": 36, "magnetic_order": "none"}, "notes_on_the_results": {"notes": ["For the interpolation, each force constant, apart from the dipoles' part, which is summed by Ewald's method, is shared among its pair's periodic images, with weights that fall as the seventh power of their distance, and the shares are then adjusted to meet Born and Huang's conditions of rotational invariance and zero stress. That leaves the modes at the superlattice's own wavevectors as they were calculated.", "There are imaginary modes at 1 of the 8 wavevectors that were calculated. The lowest calculated mode is 17i cm⁻¹ at Γ. It has 100% of its kinetic energy on Ta, and moves the atoms mostly along c. Ta moves furthest. So the crystal would probably distort at 0 K, unless zero-point motion prevents it. Heat can make such a structure stable, which harmonic phonons can't show.", "The optical frequencies at Γ are without the shift of the longitudinal modes, which takes none above the highest.", "The sums over the modes don't count as values, since they need every mode to be real. With every imaginary mode taken as a real one of the same size, the sums over the zone give a mean frequency of 356 cm⁻¹, a zero-point energy of 66.2 meV per atom, and at 298 K an entropy of 22.0 and a heat capacity of 18.9 J/(K·mol of atoms). The lowest gap in the spectrum runs from 362 to 372 cm⁻¹.", "The dispersion's lines are in the reciprocal axes of the conventional cell, and run from Γ up to the wave that doubles the primitive cell. A point with * is interpolated, which is least sure for the lowest branches, and can make a real mode imaginary, or an imaginary one real. At ζ = 0 the longitudinal modes have their shift for that direction.", "The remaining notes are on the crystal's structure and ground state.", "The crystal lies 36 meV per atom above another structure of this formula, a measured one (COD 1534928) in space group Pnma."]}, "run_times": {"this_property": ["Our DFT code, r²SCAN single point, 29 runs: from 7 s (9 atoms, 96 k-points) to 23 s (18 atoms, 48 k-points) on 4 vCPUs (AMD EPYC), summing to 8.6 min.", "Our DFT code, r²SCAN single point, 25 runs: from 10 s (27 atoms, 32 k-points) to 22 s (54 atoms, 16 k-points) on 16 vCPUs (AMD EPYC), summing to 7.4 min.", "Our DFT code, r²SCAN DFPT permittivity and Born charges with their ground state (9 atoms, 81 k-points, further k-points of its own for the field's response): 13 s on 4 vCPUs (AMD EPYC).", "phonopy, phonon spectrum and thermal properties from given force constants (9 atoms): 3 s on 4 vCPUs (AMD EPYC).", "phonopy, phonon spectrum and thermal properties from given force constants (9 atoms): 13 s on 1 vCPU (Intel Xeon).", "phonopy, phonon density of states from given force constants (9 atoms): 5 s on 1 vCPU (Intel Xeon).", "phonopy, phonon dispersion from given force constants (9 atoms): 1 s on 1 vCPU (Intel Xeon).", "Together these used 2.6 vCPU-hours."]}}